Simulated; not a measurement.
{"formula": "C7H6N2S2", "space_group": "P2_1/c", "property": "electric field gradients and quadrupole couplings", "method": {"name": "r²SCAN+rVV10", "program": "dft", "known_error": "In our tests on 74 crystals, 83 quadrupole couplings of various elements lay typically 10% from the measured ones, and within 25% four times in five, though small ones can be far off."}, "notes": ["The gradients are for atoms at rest. Vzz is the tensor's principal value of largest size. A coupling is the size of eQVzz/h, for the isotope's tabulated quadrupole moment Q (Stone, IAEA, INDC(NDS)-0833, 2021). A site's number counts its element's sites in the structure's order.", "Our tests had no ²H, and no ¹⁴N in a molecule. Where water or a CH₃, NH₃ or NH₄ group turns, a measured coupling is an average, and can be far smaller.", "The remaining notes are on the crystal's structure and ground state.", "In a crystal of molecules, the gap in r²SCAN+rVV10 was typically 35 to 45% narrower than by G₀W₀ in our tests."], "caution": "Some of these results are doubtful; see the notes after them.", "values": {"sites": {"C1": {"Vzz_1e21_V_per_m2": 3.0, "asymmetry": 0.04}, "C2": {"Vzz_1e21_V_per_m2": -2.67, "asymmetry": 0.16}, "C3": {"Vzz_1e21_V_per_m2": 2.45, "asymmetry": 0.44}, "C4": {"Vzz_1e21_V_per_m2": -1.84, "asymmetry": 0.6}, "C5": {"Vzz_1e21_V_per_m2": 2.82, "asymmetry": 0.09}, "C6": {"Vzz_1e21_V_per_m2": -2.25, "asymmetry": 0.32}, "C7": {"Vzz_1e21_V_per_m2": 2.66, "asymmetry": 0.36}, "H1": {"Vzz_1e21_V_per_m2": 2.88, "asymmetry": 0.07, "isotope": "2H", "quadrupole_coupling_size_MHz": 0.199, "highest_NQR_line_MHz": 0.153}, "H2": {"Vzz_1e21_V_per_m2": 3.36, "asymmetry": 0.19, "isotope": "2H", "quadrupole_coupling_size_MHz": 0.232, "highest_NQR_line_MHz": 0.185}, "H3": {"Vzz_1e21_V_per_m2": 2.85, "asymmetry": 0.05, "isotope": "2H", "quadrupole_coupling_size_MHz": 0.197, "highest_NQR_line_MHz": 0.15}, "H4": {"Vzz_1e21_V_per_m2": 2.84, "asymmetry": 0.05, "isotope": "2H", "quadrupole_coupling_size_MHz": 0.196, "highest_NQR_line_MHz": 0.15}, "H5": {"Vzz_1e21_V_per_m2": 3.34, "asymmetry": 0.19, "isotope": "2H", "quadrupole_coupling_size_MHz": 0.231, "highest_NQR_line_MHz": 0.184}, "H6": {"Vzz_1e21_V_per_m2": 2.84, "asymmetry": 0.06, "isotope": "2H", "quadrupole_coupling_size_MHz": 0.196, "highest_NQR_line_MHz": 0.15}, "N1": {"Vzz_1e21_V_per_m2": -8.69, "asymmetry": 0.48, "Vzz_axis": "at 88° to its shortest bond (to C)", "isotope": "14N", "quadrupole_coupling_size_MHz": 4.3, "highest_NQR_line_MHz": 3.73}, "N2": {"Vzz_1e21_V_per_m2": -12.3, "asymmetry": 0.79, "Vzz_axis": "at 62° to the line to its nearest atom, an H", "isotope": "14N", "quadrupole_coupling_size_MHz": 6.07, "highest_NQR_line_MHz": 5.75}, "S1": {"Vzz_1e21_V_per_m2": 19.3, "asymmetry": 0.89, "isotope": "33S", "quadrupole_coupling_size_MHz": 32.5, "highest_NQR_line_MHz": 18.2}, "S2": {"Vzz_1e21_V_per_m2": 18.3, "asymmetry": 0.88, "isotope": "33S", "quadrupole_coupling_size_MHz": 30.7, "highest_NQR_line_MHz": 17.2}}}, "structure": {"cell": {"a": 5.206, "b": 13.166, "c": 11.569, "beta": 111.74}, "sites": [["C", "4e", -0.0093, 0.0726, 0.2514], ["C", "4e", 0.0374, 0.5726, 0.6388], ["C", "4e", 0.125, 0.507, 0.3484], ["C", "4e", 0.1542, 0.7178, 0.5531], ["C", "4e", 0.2623, 0.0598, 0.3353], ["C", "4e", 0.3093, 0.5859, 0.7227], ["C", "4e", 0.4258, 0.5192, 0.8214], ["H", "4e", 0.1329, 0.6347, 0.2358], ["H", "4e", 0.2662, 0.146, 0.1305], ["H", "4e", 0.3351, 0.5171, 0.4133], ["H", "4e", 0.3496, 0.1114, 0.413], ["H", "4e", 0.4048, 0.2086, 0.0458], ["H", "4e", 0.3633, 0.029, 0.6138], ["N", "4e", 0.041, 0.147, 0.9527], ["N", "4e", 0.3002, 0.1436, 0.049], ["S", "4e", 0.1199, 0.689, 0.9522], ["S", "4e", 0.454, 0.6934, 0.6829]], "relaxed_in": "r²SCAN+rVV10", "starting_structure": "a measured one from the Crystallography Open Database"}, "ground_state": {"method": "r²SCAN+rVV10", "program": "dft", "energy_above_hull_meV_per_atom": 236, "magnetic_order": "none"}, "notes_on_the_results": {"notes": ["By Löwdin's projections, N1's p orbital along the axis of Vzz holds 1.51 electrons, and the two across it 1.13 each on average; N2's p orbital along the axis of Vzz holds 1.77 electrons, and the two across it 1.16 each on average. These counts move charge from anions to cations, so they compare only between sites with like neighbours, and to about 0.03 electron. In our tests such counts followed large changes of a gradient, but not always those of about 10%.", "Where the asymmetry is near 1, Vzz's sign and axis say little.", "The remaining notes are on the crystal's structure and ground state.", "Its volume ends 6% smaller than in the measured structure from which it began. The calculation leaves out thermal and zero-point expansion."]}, "run_times": {"this_property": ["r²SCAN+rVV10 single point with electric field gradients (68 atoms, 63 k-points): 43 s on 16 vCPUs (Intel Xeon).", "r²SCAN+rVV10 single point (68 atoms, 63 k-points): 38 s on 16 vCPUs (Intel Xeon).", "Together these used 22 vCPU-minutes."]}}